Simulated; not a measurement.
{"formula": "Ba3Sn2", "space_group": "P4_32_12", "property": "large polarons", "method": {"name": "r²SCAN, by Fröhlich's model and Feynman's solution of it, from the band masses, the Born charges and the vibrations at Γ", "program": "dft", "known_error": "In our tests on six simple semiconductors and halides, the electrons' coupling lay within 20% of the value that follows from measurements in five (listed by Devreese, arXiv:cond-mat/0004497) and was half of it in CuCl (whose measured phonon we took from memory), and holes, edges of d or f bands and compounds of Pb, Bi or Po weren't tested."}, "notes": ["Spin–orbit coupling is left out. Where an edge is made of the levels of Sn, other than s levels, it can change that carrier's mass severalfold, and the other values change with the mass.", "Masses are in electron masses, at the polar phonons' energy from each band edge, and α is the Fröhlich coupling. The model leaves out short-range forces, which can trap a carrier whatever its α.", "Here k is in the reciprocal vectors of the cell that is given."], "caution": "Some of these results are doubtful; see the notes after them.", "structure": {"cell": {"a": 6.68, "c": 18.021}, "sites": [["Ba", "4a", 0.1765, 0.1765, 0], ["Ba", "8b", 0.0834, 0.3411, 0.386], ["Sn", "8b", 0.0851, 0.1723, 0.7974]], "relaxed_in": "r²SCAN", "starting_structure": "a calculated one from the Materials Project"}, "values": {"electron_frohlich_coupling": 0.661, "electron_polaron_binding_meV": 7.7, "electron_polaron_mass_m_e": 1.2, "hole_frohlich_coupling": 0.629, "hole_polaron_binding_meV": 7.3, "hole_polaron_mass_m_e": 1.0, "mean_longitudinal_polar_phonon_meV": 12}, "ground_state": {"method": "r²SCAN", "program": "dft", "energy_above_hull_meV_per_atom": 0, "magnetic_order": "none"}, "notes_on_the_results": {"notes": ["ε∞ is 18.80 and ε₀ is 27.9, and 1/ε∞ − 1/ε₀, as a mean over directions, is 0.0173. The longitudinal polar modes that screen most lie between 7 and 14 meV.", "Electrons, at a point near k = (0.17, 0, 0): the conductivity mass is 1.0, and α uses ⟨√m⟩² = 1.2. Summed over the polar modes, α is 0.66, and with a mean phonon of 12 meV the length √(ħ/2mω) is 16.5 Å. The polaron is bound by 7.7 meV, and its mass is 1.2. With the band's anisotropy, the coupling adds to the polaron's mass, to first order, as α = 0.86 would in a round band. By direction and band, the masses run from about 0.38 to 2.5 or more, so one mass stands for them only roughly. At 0.23 Å⁻¹ from this edge the band is still within 0.03 eV of it, where even the heaviest fitted mass would put it 0.08 eV away. So the band is flatter along that way than the model takes it to be, or has another valley there, and these carriers' values are rough. Another valley at R, 0.09 eV further from the gap, is left out.", "Holes, at a point near k = (0.35, 0.35, 0): the conductivity mass is 0.92, and α uses ⟨√m⟩² = 1.1. Summed over the polar modes, α is 0.63, and with a mean phonon of 12 meV the length √(ħ/2mω) is 17.4 Å. The polaron is bound by 7.3 meV, and its mass is 1.0. With the band's anisotropy, the coupling adds to the polaron's mass, to first order, as α = 0.69 would in a round band. By direction and band, the masses run from about 0.59 to 2.1 or more, so one mass stands for them only roughly.", "Each band within 0.12 eV of an edge is calculated out to 0.4 Å⁻¹ from it, and interpolated smoothly between the calculated directions. The conductivity mass is from the carriers' mean squared speed in those bands, by Boltzmann's weights. Their kT is set to two fifths of the phonons' energy, so that a parabolic band's current would be carried at that energy.", "For the coupling and the range of masses, a band is taken as a parabola in each direction, which understates α and the polaron's mass where it flattens further out. Where it doesn't reach the phonons' energy, the parabola is fitted where it comes nearest to that, and is rough. In the coupling, a split-off band counts by its Boltzmann factor at 300 K, or is left out if it's over 0.04 eV away and flat in some direction. A polaron's mass is the conductivity mass times the factor that Feynman's whole solution gives for the ellipsoid that best fits its band.", "With so narrow a calculated gap, ε∞ and a light band's mass can be far off, and the polarons' values with them.", "The remaining notes are on the crystal's structure and ground state.", "At its size, the gap in r²SCAN is typically 20 to 40% too narrow, by our tests, and can be under half the real one."]}, "run_times": {"this_property": ["r²SCAN DFPT Γ-point phonons, permittivity and Born charges with their ground state (20 atoms, 50 k-points, further k-points of its own for the field's response): 5.9 min on 16 vCPUs (AMD EPYC).", "r²SCAN single point with band energies, 2 runs (20 atoms, 32 k-points): 69 s (bands at 91 k-points) and 98 s (bands at 197 k-points) on 16 vCPUs (AMD EPYC).", "r²SCAN single point with band energies, 4 runs (20 atoms, 32 k-points): from 32 s (bands at 1 k-point) to 45 s (bands at 7 k-points) on 4 vCPUs (AMD EPYC), summing to 2.5 min.", "r²SCAN single point with band energies (20 atoms, 32 k-points, bands at 169 k-points): 2.1 min on 16 vCPUs (Intel Xeon).", "Together these used 3.1 vCPU-hours."]}}